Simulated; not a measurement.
{"material": "amorphous SiO₂/largely crystalline HfO₂ with an oxide layer of Rb", "family": "dipole layers between amorphous silica and largely crystalline hafnia", "design": {"dopant": "Rb", "codopant": null, "share": 50}, "added_cations_1e14_per_cm2": {"Rb": 7.26}, "method": "Learned potentials made this structure. NEP89 quenched the two films, and PET-MAD relaxed them, and then, with every mass set to 25 u, melted the middle of the stack at 5000 K, held it at 3200 K for 4.5 ps, cooled it to 1400 K in 9 ps and then to 100 K, and relaxed it. r²SCAN at 500 eV (PAW, Γ point, dipole correction) then relaxed it for up to 12 steps, towards 0.12 eV/Å. Atoms tagged 0 stayed where the potentials put them, and those tagged 2 moved as one body. The undoped stacks' and crystalline oxides' values were calculated beforehand in the DFT code, with the same PAW files. A threshold shift is the vacuum step of a blank, which is the same stack with a layer of HfO₂, less this stack's.", "check_against_measurements": "This method missed its check: for six elements, differences between mean shifts were 0.32 V off, where 0.25 was allowed and predicting no change gives 0.44. That supports a large change's direction, and not its size. The other quantities are unchecked. No measured shift was compared for Rb.", "limits": "There is no silicon channel, gate metal or fixed charge, and the layer was put at the interface by hand. The potentials have no explicit long-range electrostatics. PET-MAD's energies favour large dipoles more than r²SCAN's do, so it probably exaggerates differences between layers. The slab's free faces can set its gap. The melt's height is fixed by an assumed volume for each oxide, which the added thickness mostly repeats.", "note": "This is one small glass. Its step scatters from glass to glass by 0.6 to 1.2 V, depending on the layer, so only the mean of many is a prediction. A state's shares are as the DFT code divides it among the atoms, and another division would give other shares.", "zero_of_the_shifts": "The blank only adds HfO₂ to HfO₂, which should shift nothing, yet its vacuum step lies 0.26 ± 0.05 V from that of the stack with no layer, for an unknown cause. So the zero of these shifts is unsure by about that much, and those from the blank were mostly more negative than the measured ones.", "threshold_shift_of_all_cells_V": {"mean": -2.166, "standard_error": 0.126, "cells": 112, "mean_from_the_stack_with_no_layer": -1.906}, "r2SCAN": {"vacuum_step_hafnia_less_silica_eV": 0.372, "slab_gap_eV": 2.934, "highest_filled_state_shares": {"O": 0.95, "Si": 0.0, "Hf": 0.03, "Rb": 0.02}, "lowest_empty_state_shares": {"O": 0.35, "Si": 0.05, "Hf": 0.02, "Rb": 0.58}, "threshold_shift_V": -2.047, "largest_force_left_eV_per_angstrom": 0.08, "dopants": {"Rb": {"effective_coordination_number": 4.68, "oxygen_bond_angstrom": 2.866, "share_of_its_oxygens_on_Si": 0.64, "share_of_its_oxygens_on_Hf": 0.48}}, "Si_O_Si_bridges": 44, "oxygens_on_one_Si": 8, "O_O_bonds": 0}, "structure_from_the_learned_potentials": {"cell_angstrom": [10.5, 10.5, 30.0], "elements": "O O O Si O O O Si Si Si O O O O Si O O O O O O O O O O Si Si O O O Si Si O Si O O Si O O O Si Si Si O Si O O Si O O O O O O O O Si O Si O O Si Si O Si O Si Si O Si O O O Hf O O Hf O O Hf O O O Hf O O Hf Hf Hf O O Hf Hf O O O Hf Hf O O O O O O O Hf O Hf Hf Hf O O O O O O O Hf O O Hf O O Hf O Hf O O O Hf Hf O Hf O O O O O O O O Hf Hf O Rb Rb Rb Rb Rb O O O O Rb Rb Rb", "tags": "100111011010110110000010100110101110001000001010011100100010110000110111221221111112122221112211212222122111121212221111221121111111212112222121111111111111", "positions_angstrom": [[10.255, 1.262, 13.15], [8.244, 7.063, 5.37], [1.873, 1.411, 7.189], [2.082, 4.487, 10.947], [1.486, 4.614, 12.393], [2.19, 6.049, 10.335], [1.326, 9.439, 7.458], [6.954, 6.369, 10.929], [10.25, 2.889, 9.726], [7.905, 9.722, 8.665], [7.925, 2.441, 12.136], [9.821, 8.393, 6.648], [7.919, 7.652, 11.439], [2.416, 0.824, 12.053], [4.308, 3.884, 6.578], [1.061, 9.442, 12.365], [5.971, 3.184, 10.26], [9.495, 9.501, 8.995], [7.973, 9.884, 5.455], [5.726, 4.216, 5.855], [7.394, 2.097, 5.722], [3.8, 10.243, 7.683], [1.73, 0.468, 14.618], [7.485, 3.846, 7.772], [7.377, 5.994, 9.419], [7.238, 3.66, 6.159], [0.405, 1.994, 6.938], [1.203, 3.488, 10.0], [7.23, 5.021, 11.805], [1.698, 5.361, 7.925], [5.206, 9.698, 17.607], [2.68, 9.256, 8.306], [3.604, 3.948, 10.754], [2.434, 9.784, 11.44], [9.862, 1.655, 10.685], [7.784, 0.582, 7.784], [1.443, 4.853, 6.394], [3.001, 4.612, 5.884], [5.639, 3.263, 12.983], [8.394, 4.509, 5.38], [8.338, 4.94, 8.629], [3.43, 1.327, 7.579], [1.965, 6.646, 8.864], [0.536, 7.417, 8.921], [7.377, 9.223, 11.504], [4.382, 4.26, 8.182], [9.229, 4.166, 9.742], [0.031, 8.687, 8.051], [7.431, 8.528, 7.627], [2.297, 9.681, 9.843], [6.064, 9.194, 12.427], [4.771, 7.187, 13.708], [0.649, 3.451, 6.302], [0.347, 5.81, 5.591], [7.03, 9.725, 10.002], [4.195, 2.248, 6.491], [9.213, 5.822, 5.906], [9.158, 5.789, 7.533], [6.609, 3.433, 11.787], [9.852, 1.128, 6.058], [5.461, 6.976, 11.122], [1.19, 0.436, 13.142], [8.248, 0.815, 6.231], [3.086, 7.684, 8.246], [8.273, 8.459, 6.211], [10.147, 2.132, 8.334], [4.929, 7.962, 12.369], [4.48, 3.313, 9.55], [3.798, 1.894, 9.051], [9.055, 1.3, 12.016], [3.595, 8.78, 11.886], [6.464, 9.509, 16.676], [9.22, 1.047, 22.354], [5.296, 9.884, 23.055], [7.545, 6.586, 18.629], [4.023, 2.741, 24.253], [5.496, 6.204, 22.742], [10.345, 9.918, 20.347], [9.517, 7.956, 21.935], [4.039, 4.015, 20.139], [2.251, 7.658, 18.695], [2.598, 2.547, 20.719], [0.082, 2.607, 20.51], [2.916, 7.767, 23.999], [9.848, 5.808, 20.672], [1.128, 4.417, 22.56], [5.39, 2.671, 22.712], [7.85, 1.004, 23.89], [0.458, 6.414, 22.542], [10.155, 7.7, 18.79], [7.748, 9.466, 19.826], [4.776, 3.447, 17.007], [2.676, 4.42, 23.862], [3.477, 9.722, 24.448], [8.949, 3.796, 22.092], [7.22, 6.987, 21.635], [0.058, 2.615, 22.819], [3.635, 0.92, 20.139], [6.095, 8.153, 23.544], [6.944, 5.992, 24.24], [3.882, 4.324, 22.217], [6.41, 4.39, 22.335], [3.666, 2.571, 18.547], [8.81, 9.526, 23.853], [1.222, 8.362, 23.09], [0.904, 6.128, 19.338], [0.842, 2.311, 17.094], [2.208, 0.911, 16.58], [9.078, 3.756, 20.081], [8.071, 7.626, 23.414], [4.897, 5.527, 16.678], [9.219, 2.674, 24.372], [5.24, 2.306, 20.661], [1.545, 2.75, 24.424], [1.646, 6.176, 24.303], [1.2, 0.758, 22.884], [5.154, 9.756, 20.946], [8.502, 7.647, 20.085], [6.35, 2.842, 16.205], [4.699, 6.167, 20.289], [10.307, 9.854, 22.291], [3.95, 7.794, 22.341], [2.567, 9.652, 20.444], [6.768, 0.633, 20.194], [6.234, 0.061, 24.63], [5.641, 6.25, 18.41], [1.871, 6.722, 21.01], [10.367, 4.379, 18.605], [4.869, 8.265, 18.499], [3.613, 7.989, 20.293], [1.423, 2.871, 18.937], [0.813, 9.837, 16.987], [7.982, 4.318, 23.738], [5.372, 0.435, 18.716], [6.513, 0.943, 22.326], [5.595, 4.286, 18.832], [7.899, 2.2, 19.598], [6.744, 2.757, 24.22], [9.374, 6.05, 23.75], [3.9, 0.945, 22.376], [4.101, 6.032, 24.261], [1.077, 9.384, 18.897], [2.775, 1.141, 24.023], [2.015, 0.784, 18.754], [8.818, 8.371, 16.47], [3.065, 7.717, 15.85], [8.461, 1.351, 16.985], [6.853, 5.234, 14.716], [0.019, 6.936, 11.882], [8.448, 10.281, 12.102], [2.413, 4.73, 19.047], [3.83, 10.131, 16.83], [3.364, 2.529, 15.858], [0.654, 3.535, 14.741], [5.277, 0.886, 14.381], [3.712, 4.67, 13.839]]}, "structure_after_r2SCAN": {"cell_angstrom": [10.5, 10.5, 30.0], "elements": "O O O Si O O O Si Si Si O O O O Si O O O O O O O O O O Si Si O O O Si Si O Si O O Si O O O Si Si Si O Si O O Si O O O O O O O O Si O Si O O Si Si O Si O Si Si O Si O O O Hf O O Hf O O Hf O O O Hf O O Hf Hf Hf O O Hf Hf O O O Hf Hf O O O O O O O Hf O Hf Hf Hf O O O O O O O Hf O O Hf O O Hf O Hf O O O Hf Hf O Hf O O O O O O O O Hf Hf O Rb Rb Rb Rb Rb O O O O Rb Rb Rb", "tags": "100111011010110110000010100110101110001000001010011100100010110000110111221221111112122221112211212222122111121212221111221121111111212112222121111111111111", "positions_angstrom": [[10.222, 1.241, 13.135], [8.244, 7.063, 5.37], [1.873, 1.411, 7.189], [2.069, 4.485, 10.96], [1.469, 4.612, 12.404], [2.173, 6.039, 10.33], [1.326, 9.439, 7.458], [6.928, 6.346, 10.948], [10.243, 2.884, 9.733], [7.905, 9.722, 8.665], [7.886, 2.418, 12.13], [9.821, 8.393, 6.648], [7.892, 7.633, 11.442], [2.388, 0.789, 12.121], [4.308, 3.884, 6.578], [1.024, 9.411, 12.357], [5.949, 3.168, 10.279], [9.495, 9.501, 8.995], [7.973, 9.884, 5.455], [5.726, 4.216, 5.855], [7.394, 2.097, 5.722], [3.8, 10.243, 7.683], [1.602, 0.392, 14.69], [7.485, 3.846, 7.772], [7.372, 5.977, 9.433], [7.238, 3.66, 6.159], [0.405, 1.994, 6.938], [1.198, 3.474, 10.013], [7.195, 4.999, 11.825], [1.698, 5.361, 7.925], [4.919, 9.707, 17.782], [2.68, 9.256, 8.306], [3.589, 3.952, 10.751], [2.405, 9.773, 11.455], [9.825, 1.655, 10.68], [7.784, 0.582, 7.784], [1.443, 4.853, 6.394], [3.001, 4.612, 5.884], [5.598, 3.242, 13.019], [8.394, 4.509, 5.38], [8.338, 4.94, 8.629], [3.43, 1.327, 7.579], [1.965, 6.646, 8.864], [0.536, 7.417, 8.921], [7.341, 9.2, 11.504], [4.382, 4.26, 8.182], [9.238, 4.172, 9.732], [0.031, 8.687, 8.051], [7.431, 8.528, 7.627], [2.286, 9.7, 9.843], [6.028, 9.168, 12.425], [4.701, 7.175, 13.723], [0.649, 3.451, 6.302], [0.347, 5.81, 5.591], [7.013, 9.7, 9.99], [4.195, 2.248, 6.491], [9.213, 5.822, 5.906], [9.158, 5.789, 7.533], [6.569, 3.416, 11.823], [9.852, 1.128, 6.058], [5.438, 6.957, 11.13], [1.142, 0.386, 13.192], [8.248, 0.815, 6.231], [3.086, 7.684, 8.246], [8.273, 8.459, 6.211], [10.147, 2.132, 8.334], [4.887, 7.937, 12.378], [4.472, 3.313, 9.562], [3.798, 1.894, 9.051], [9.022, 1.286, 12.012], [3.569, 8.757, 11.854], [6.174, 9.531, 16.837], [8.903, 1.065, 22.533], [4.98, 9.902, 23.234], [7.222, 6.607, 18.804], [3.706, 2.759, 24.432], [5.179, 6.222, 22.922], [10.08, 9.944, 20.525], [9.197, 7.976, 22.11], [3.732, 4.027, 20.317], [1.936, 7.652, 18.837], [2.291, 2.552, 20.867], [-0.22, 2.633, 20.677], [2.599, 7.785, 24.178], [9.527, 5.825, 20.836], [0.811, 4.435, 22.739], [5.073, 2.689, 22.891], [7.533, 1.022, 24.07], [0.141, 6.432, 22.721], [9.842, 7.731, 18.971], [7.452, 9.483, 20.038], [4.491, 3.444, 17.169], [2.359, 4.438, 24.041], [3.16, 9.74, 24.627], [8.632, 3.812, 22.267], [6.896, 7.001, 21.806], [-0.26, 2.633, 22.998], [3.336, 0.928, 20.312], [5.778, 8.171, 23.723], [6.628, 6.01, 24.419], [3.565, 4.342, 22.396], [6.093, 4.408, 22.514], [3.366, 2.588, 18.7], [8.493, 9.544, 24.032], [0.904, 8.38, 23.269], [0.588, 6.144, 19.507], [0.581, 2.335, 17.206], [1.92, 0.896, 16.74], [8.78, 3.772, 20.264], [7.754, 7.644, 23.593], [4.62, 5.515, 16.802], [8.902, 2.692, 24.551], [4.931, 2.318, 20.828], [1.228, 2.768, 24.604], [1.329, 6.194, 24.482], [0.883, 0.776, 23.063], [4.839, 9.789, 21.115], [8.188, 7.653, 20.281], [6.071, 2.846, 16.35], [4.389, 6.18, 20.437], [9.99, 9.872, 22.47], [3.632, 7.812, 22.52], [2.271, 9.654, 20.568], [6.464, 0.652, 20.387], [5.916, 0.079, 24.809], [5.333, 6.256, 18.57], [1.548, 6.754, 21.173], [10.052, 4.392, 18.759], [4.57, 8.273, 18.642], [3.289, 7.982, 20.468], [1.119, 2.885, 19.098], [0.508, 9.863, 17.118], [7.665, 4.336, 23.917], [5.088, 0.445, 18.88], [6.196, 0.961, 22.505], [5.283, 4.3, 18.984], [7.59, 2.222, 19.788], [6.426, 2.775, 24.4], [9.058, 6.068, 23.929], [3.582, 0.963, 22.556], [3.784, 6.05, 24.44], [0.77, 9.393, 19.056], [2.458, 1.159, 24.202], [1.728, 0.796, 18.886], [8.508, 8.347, 16.674], [2.89, 7.722, 15.963], [8.192, 1.36, 17.217], [6.732, 5.107, 14.912], [-0.005, 6.904, 11.9], [8.419, 10.263, 12.08], [2.099, 4.738, 19.238], [3.551, 10.135, 16.982], [3.094, 2.536, 15.978], [0.54, 3.498, 14.83], [5.058, 0.871, 14.566], [3.645, 4.623, 13.943]]}, "run_times": ["melt and quench of 2 cells with the learned potential PET-MAD, 64 runs (156 atoms): 2,021 to 5,232 s each on 4 vCPUs (AMD EPYC, Intel Xeon).", "r²SCAN relaxation, 121 runs (156 atoms): 140 to 1,164 s each on 16 vCPUs (AMD EPYC, Intel Xeon).", "HSE06 single point, 4 runs (156 atoms): 389 to 1,005 s each on 16 vCPUs (AMD EPYC, Intel Xeon)."]}